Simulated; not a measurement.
{"formula": "K6U2Mo4O21", "space_group": "P-1", "property": "Bader charges", "method": {"name": "r²SCAN, with Bader's analysis of the density", "program": "our DFT code", "known_error": "In our tests on over 100 crystals, our DFT code's and VASP's mean charges of an element differed by 0.01 e in the median, and by about 0.3 e at most, in perchlorates, where our DFT code's match a calculation with all the electrons."}, "notes": ["Sites are numbered by element in the order of the structure's list, and are given only where an element's atoms differ by 0.05 e or more.", "A Bader charge is not an oxidation state: in a salt it's usually smaller, and in an alloy it also counts how the atoms share the space.", "Our own script averages the atoms' charges, and gives any maximum of the density on a bond between two like atoms of a non-metal or metalloid to those atoms.", "The values leave out spin–orbit coupling.", "The remaining notes are on the crystal's structure and ground state.", "Where empty 5f levels set the gap, that in r²SCAN can be far narrower than a hybrid functional's, and we haven't tested it against measurement.", "With spin–orbit coupling a gap in r²SCAN is usually too narrow, so it needn't be nearer the real one than the gap without."], "caution": "The crystal's structure or ground state is in some doubt; see the notes after the results.", "values": {"mean_charges_e": {"K": 0.89, "U": 3.07, "Mo": 2.7, "O": -1.06}, "charges_of_unlike_sites_e": {"O1": -1.14, "O2": -0.99, "O3": -1.12, "O4": -1.06, "O5": -1.0, "O6": -1.1, "O7": -1.06, "O8": -1.03, "O9": -0.99, "O10": -1.12, "O11": -1.11}, "mean_basin_volumes_Å3": {"K": 20.3, "U": 14.4, "Mo": 11.3, "O": 18.3}}, "structure": {"cell": {"a": 7.912, "b": 7.824, "c": 10.382, "alpha": 84.42, "beta": 72.15, "gamma": 80.91}, "sites": [["K", "2i", 0.163, 0.7949, 0.4744], ["K", "2i", 0.2747, 0.0954, 0.1626], ["K", "2i", 0.3938, 0.4315, 0.7757], ["U", "2i", 0.2189, 0.9835, 0.8155], ["Mo", "2i", 0.1501, 0.6502, 0.11], ["Mo", "2i", 0.3641, 0.2438, 0.4694], ["O", "1a", 0, 0, 0], ["O", "2i", 0.0736, 0.9391, 0.7203], ["O", "2i", 0.0868, 0.2815, 0.818], ["O", "2i", 0.1966, 0.1508, 0.4345], ["O", "2i", 0.1956, 0.4271, 0.1271], ["O", "2i", 0.2317, 0.7048, 0.9316], ["O", "2i", 0.2697, 0.7401, 0.1979], ["O", "2i", 0.2994, 0.4645, 0.4937], ["O", "2i", 0.3747, 0.0384, 0.8975], ["O", "2i", 0.4102, 0.141, 0.6195], ["O", "2i", 0.4375, 0.7763, 0.6722]], "relaxed_in": "r²SCAN", "starting_structure": "a measured one from the Crystallography Open Database"}, "ground_state": {"method": "r²SCAN", "program": "our DFT code", "energy_above_hull_meV_per_atom": 0, "magnetic_order": "none"}, "notes_on_the_results": {"notes": ["The basins leave out 4% of the cell, where the density is under 0.001 electrons per bohr³.", "The remaining notes are on the crystal's structure and ground state.", "The ground state's band edges weren't searched for again with spin–orbit coupling, so its gap with that may be too wide."]}, "run_times": {"this_property": ["Our DFT code, r²SCAN single point with Bader charges (33 atoms, 72 k-points): 41 s on 16 vCPUs (AMD EPYC)."]}}